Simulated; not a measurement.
{"formula": "RbCrCl3", "space_group": "C2/c", "property": "effective masses", "method": {"name": "r²SCAN+U+rVV10 without spin–orbit coupling or phonons, as the bare bands' conductivity masses, averaged over each edge's carriers at 300 K", "program": "The DFT code and BoltzTraP2 26.3.1"}, "notes": ["A carrier's mass is the harmonic mean over directions.", "The distance to the next band is the least at one k-point, among the states within 0.1 eV of the edge.", "A density-of-states mass is that of one band with both spins which would hold as many carriers.", "The moments are held in their order, which a real crystal may have lost at 300 K. Another order, even of nearly the same energy, can halve or double a heavy mass.", "Values are capped at 50 mₑ. A heavier mass is only rough, and the interpolation's noise can make it far too light.", "These masses can depend strongly on the U, and with the same U two codes differed by a quarter in one of our tests. Real carriers in such a crystal may hop as small polarons, which are left out.", "Coordinates of k are in the reciprocal axes of the conventional cell.", "The remaining notes are on the crystal's structure and ground state.", "In our tests on five chlorides and bromides, the gap in r²SCAN with a U was up to 1.5 eV too narrow.", "r²SCAN+U+rVV10 can choose the wrong magnetic order, or give one to a crystal that really has none."], "caution": "Some of these results are doubtful; see the notes after them.", "structure": {"cell": {"a": 12.09, "b": 6.942, "c": 12.392, "beta": 93.18}, "sites": [["Rb", "8f", 0.166, 0.4816, 0.3712], ["Cr", "4a", 0, 0, 0], ["Cr", "4e", 0, 0.9653, 0.25], ["Cl", "8f", 0.0789, 0.2136, 0.1399], ["Cl", "8f", 0.0841, 0.2738, 0.6427], ["Cl", "8f", 0.1674, 0.0144, 0.9073]], "relaxed_in": "r²SCAN+U+rVV10 (U = 1 eV on Cr)", "starting_structure": "a calculated one from the Materials Project"}, "values": {"electron_mass_mₑ": 6.3, "electron_masses_by_direction_mₑ": {"along b": 3.6, "along a": 5.2, "normal to the ab plane": "over 50"}, "electron_density_of_states_mass_mₑ": 8.3, "effective_density_of_conduction_states_at_300_K_per_cm3": 6e+20, "conduction_bottom_at": "zone-boundary point k = (1, 0, −0.5)", "distance_to_the_next_conduction_band_of_its_spin_eV": 0.0, "distance_to_the_conduction_bottom_of_the_other_spin_eV": 0.03, "hole_mass_mₑ": 12, "hole_masses_by_direction_mₑ": {"at 2° from the normal to the bc plane": 6.2, "along b": 16, "at 2° from c": 49}, "hole_density_of_states_mass_mₑ": 7.6, "effective_density_of_valence_states_at_300_K_per_cm3": 5.3e+20, "valence_top_at": "Γ", "distance_to_the_next_valence_band_of_its_spin_eV": 0.0, "distance_to_the_valence_top_of_the_other_spin_eV": 0.07}, "ground_state": {"method": "r²SCAN+U+rVV10", "program": "dft", "energy_above_hull_meV_per_atom": 0, "magnetic_order": "ferrimagnetic"}, "notes_on_the_results": {"notes": ["Electrons, whose edge lies at the zone-boundary point k = (1, 0, −0.5): 3.59 mₑ along b, 5.25 along a and 330 normal to the ab plane, with a harmonic mean of 6.35. Their density-of-states mass, that of one band with both spins which would hold as many carriers as all their valleys do, is 8.28 mₑ. Two bands of one spin meet at the edge, to within 5 meV. The other spin's edge lies about 0.03 eV higher.", "The gap of these bands, 1.56 eV, is well under HSE06's, 3.23, but HSE06 can overstate the gaps of such compounds, so either may be the nearer.", "The remaining notes are on the crystal's structure and ground state.", "The crystal's relaxation began in space group C2 with 20 atoms in the primitive cell, and ended within 0.03 Å of the higher symmetry of space group C2/c.", "Its opposed Cr moments are equal, as in an antiferromagnet, and it counts as ferrimagnetic only because no symmetry relates their sites."], "on_the_method": {"known_error": "We have no test on magnets or on bands as narrow as its electrons' and holes', whose masses depend strongly on the functional and the U, and whose real carriers often hop as small polarons."}}, "run_times": {"this_property": ["r²SCAN+U+rVV10 single point with band energies, 6 runs (20 atoms, 80 k-points, spin-polarised): from 39 s (bands at 34 k-points) to 3.3 min (bands at 320 k-points) on 16 vCPUs, summing to 12 min.", "BoltzTraP2, band interpolation and Boltzmann transport (20 atoms, 8 bands, 317 irreducible k-points): 5 s on 4 vCPUs (AMD EPYC).", "Together these used 3.2 vCPU-hours."]}}